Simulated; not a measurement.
{"material": "amorphous SiO₂/largely crystalline HfO₂ with an oxide layer of 50% In and 50% Sn", "family": "dipole layers between amorphous silica and largely crystalline hafnia", "design": {"dopant": "Sn", "codopant": "In", "share": 50}, "added_cations_1e14_per_cm2": {"In": 3.63, "Sn": 3.63}, "method": "Learned potentials made this structure. NEP89 quenched the two films, and PET-MAD relaxed them, and then, with every mass set to 25 u, melted the middle of the stack at 5000 K, held it at 3200 K for 4.5 ps, cooled it to 1400 K in 9 ps and then to 100 K, and relaxed it. r²SCAN at 500 eV (PAW, Γ point, dipole correction) then relaxed it for up to 12 steps, towards 0.12 eV/Å. Atoms tagged 0 stayed where the potentials put them, and those tagged 2 moved as one body. The undoped stacks' and crystalline oxides' values were calculated beforehand in the DFT code, with the same PAW files. A threshold shift is the vacuum step of a blank, which is the same stack with a layer of HfO₂, less this stack's.", "check_against_measurements": "This method missed its check: for six elements, differences between mean shifts were 0.32 V off, where 0.25 was allowed and predicting no change gives 0.44. That supports a large change's direction, and not its size. The other quantities are unchecked. No measured shift was compared for In. No measured shift was compared for Sn.", "limits": "There is no silicon channel, gate metal or fixed charge, and the layer was put at the interface by hand. The potentials have no explicit long-range electrostatics. PET-MAD's energies favour large dipoles more than r²SCAN's do, so it probably exaggerates differences between layers. The slab's free faces can set its gap. The melt's height is fixed by an assumed volume for each oxide, which the added thickness mostly repeats.", "note": "This is one small glass. Its step scatters from glass to glass by 0.6 to 1.2 V, depending on the layer, so only the mean of many is a prediction. A state's shares are as the DFT code divides it among the atoms, and another division would give other shares.", "zero_of_the_shifts": "The blank only adds HfO₂ to HfO₂, which should shift nothing, yet its vacuum step lies 0.26 ± 0.05 V from that of the stack with no layer, for an unknown cause. So the zero of these shifts is unsure by about that much, and those from the blank were mostly more negative than the measured ones. This layer's mean shift is negative from the blank and positive from the stack with no layer, so the calculation doesn't show which way it moves a threshold.", "threshold_shift_of_all_cells_V": {"mean": -0.106, "standard_error": 0.069, "cells": 125, "mean_from_the_stack_with_no_layer": 0.149}, "r2SCAN": {"vacuum_step_hafnia_less_silica_eV": -1.081, "slab_gap_eV": 2.818, "highest_filled_state_shares": {"O": 0.95, "Si": 0.0, "Hf": 0.05, "Sn": 0.0, "In": 0.0}, "lowest_empty_state_shares": {"O": 0.56, "Si": 0.02, "Hf": 0.1, "Sn": 0.21, "In": 0.11}, "threshold_shift_V": -0.773, "largest_force_left_eV_per_angstrom": 0.102, "dopants": {"In": {"effective_coordination_number": 4.4, "oxygen_bond_angstrom": 2.104, "share_of_its_oxygens_on_Si": 0.56, "share_of_its_oxygens_on_Hf": 0.56}, "Sn": {"effective_coordination_number": 5.0, "oxygen_bond_angstrom": 2.034, "share_of_its_oxygens_on_Si": 0.4, "share_of_its_oxygens_on_Hf": 0.6}}, "Si_O_Si_bridges": 40, "oxygens_on_one_Si": 16, "O_O_bonds": 0}, "structure_from_the_learned_potentials": {"cell_angstrom": [10.5, 10.5, 29.0], "elements": "O O O O O O O O O O Si O O Si O Si O Si Si Si O O Si O Si Si O O O O O O O O O Si Si Si Si O O O O Si Si Si Si O O O O O O Si O Si Si Si O Si Si O O O Si O O O O O O O Hf O O Hf O O O Hf Hf O Hf O Hf Hf Hf Hf O Hf O O Hf O O O Hf Hf Hf O O O O O O O O O O O O Hf Hf O Hf Hf O O O Hf O O Hf O O O O O Hf O O O O O O Hf O O Hf O O O O Hf O O Sn O O O O O O O O In In Sn O In In O Sn O O Sn", "tags": "0000001010011001100101110011100000010111111100110101001010111010101111111112112222111122112121221122222111122212112212111111212121221221221122221111111111111111111111", "positions_angstrom": [[5.554, 1.892, 6.117], [6.562, 4.452, 5.609], [10.26, 9.547, 7.554], [0.335, 1.472, 8.673], [4.855, 10.169, 7.482], [3.696, 0.195, 5.141], [10.122, 3.404, 11.336], [0.95, 10.071, 5.228], [1.309, 8.078, 12.112], [6.982, 8.707, 7.582], [5.445, 3.518, 6.411], [7.357, 7.102, 12.067], [5.174, 9.173, 12.514], [2.313, 3.588, 6.045], [0.058, 5.784, 7.82], [3.493, 7.354, 9.494], [9.567, 3.277, 14.187], [0.138, 5.9, 6.206], [1.889, 1.726, 8.277], [6.683, 5.687, 11.661], [4.656, 7.613, 8.387], [2.174, 7.056, 8.606], [4.679, 6.266, 13.925], [8.202, 3.933, 9.416], [2.177, 0.62, 5.601], [10.296, 10.442, 8.883], [7.795, 4.56, 11.94], [2.104, 1.678, 12.012], [7.86, 2.097, 11.118], [8.821, 9.131, 5.524], [3.919, 3.954, 5.953], [5.776, 3.847, 8.001], [0.394, 7.495, 5.856], [2.238, 0.575, 7.209], [6.264, 9.827, 5.341], [5.666, 10.169, 11.311], [7.304, 8.705, 5.969], [3.336, 1.886, 10.987], [0.981, 6.058, 9.076], [6.824, 3.106, 14.403], [8.9, 0.13, 9.717], [3.616, 6.107, 10.551], [6.297, 5.569, 10.068], [2.769, 4.742, 10.912], [7.601, 5.665, 6.051], [6.919, 4.729, 8.805], [8.476, 0.619, 11.221], [5.069, 0.053, 15.288], [7.612, 5.646, 7.674], [3.369, 8.687, 10.407], [9.173, 5.46, 5.605], [9.671, 0.648, 12.359], [2.057, 3.175, 7.592], [10.387, 9.056, 6.012], [0.694, 9.547, 9.934], [5.102, 0.3, 5.997], [8.677, 7.698, 12.768], [5.566, 8.991, 8.347], [1.622, 4.735, 9.742], [0.267, 8.314, 10.876], [8.558, 3.529, 10.951], [7.103, 7.134, 5.514], [2.017, 4.697, 12.336], [1.957, 2.213, 5.178], [8.256, 2.603, 14.943], [1.336, 4.87, 5.695], [5.832, 9.56, 9.83], [0.092, 6.874, 10.158], [3.76, 3.456, 10.874], [3.303, 7.014, 13.414], [2.878, 1.465, 9.5], [4.638, 0.954, 11.364], [4.951, 3.044, 18.629], [0.689, 9.456, 15.91], [10.125, 8.184, 18.536], [1.248, 7.196, 22.327], [9.357, 8.591, 11.59], [3.168, 2.202, 14.852], [8.248, 5.831, 23.803], [9.999, 4.531, 23.431], [4.751, 1.947, 22.33], [4.751, 5.828, 23.799], [10.156, 6.03, 19.488], [2.993, 2.28, 18.549], [3.011, 0.514, 19.576], [6.4, 9.142, 14.845], [6.497, 9.78, 23.429], [6.501, 4.535, 23.43], [1.207, 7.085, 20.291], [6.368, 0.256, 19.743], [6.497, 8.308, 22.037], [4.135, 5.113, 14.873], [1.248, 1.946, 22.331], [1.262, 9.84, 19.554], [1.247, 8.636, 23.852], [8.246, 0.578, 23.806], [2.854, 3.935, 15.755], [0.998, 2.988, 18.754], [9.996, 9.782, 23.43], [2.999, 3.057, 22.045], [9.999, 3.058, 22.043], [8.245, 8.637, 23.849], [4.752, 3.388, 23.856], [4.831, 1.772, 20.247], [0.719, 1.175, 14.482], [4.745, 7.101, 20.268], [1.515, 4.855, 19.223], [4.745, 0.578, 23.802], [9.999, 8.307, 22.04], [2.998, 8.309, 22.04], [9.671, 6.665, 13.489], [8.248, 7.196, 22.324], [2.968, 6.292, 19.603], [5.592, 7.38, 14.675], [4.748, 7.196, 22.325], [3.0, 4.531, 23.432], [1.235, 1.726, 20.292], [1.249, 5.827, 23.8], [5.407, 5.58, 12.641], [8.257, 2.701, 18.467], [9.978, 1.453, 18.277], [4.618, 3.325, 16.704], [6.276, 5.885, 19.672], [2.648, 10.367, 17.397], [8.249, 3.388, 23.856], [8.23, 1.566, 20.222], [9.996, 5.779, 21.844], [4.663, 9.87, 19.439], [8.249, 1.945, 22.331], [6.506, 6.894, 18.054], [1.248, 3.385, 23.859], [2.991, 0.53, 21.845], [9.662, 4.0, 19.151], [2.998, 5.78, 21.845], [9.994, 0.529, 21.846], [2.374, 0.347, 15.372], [4.748, 8.636, 23.853], [6.496, 0.53, 21.845], [8.166, 7.906, 17.943], [8.063, 9.598, 19.32], [1.245, 0.577, 23.804], [6.5, 5.78, 21.842], [6.501, 3.058, 22.042], [2.997, 9.783, 23.43], [1.323, 5.271, 15.123], [2.725, 9.764, 13.882], [0.36, 2.263, 12.788], [7.178, 10.377, 11.829], [8.504, 3.257, 16.472], [9.398, 6.105, 17.451], [2.582, 7.286, 17.934], [6.477, 1.563, 18.166], [8.161, 0.985, 15.033], [4.405, 4.859, 19.192], [8.24, 8.841, 13.873], [1.19, 6.268, 13.328], [10.073, 4.693, 16.056], [1.36, 8.802, 17.74], [1.155, 3.37, 16.784], [9.704, 10.208, 14.618], [5.329, 2.049, 15.188], [8.268, 6.736, 20.04], [3.234, 8.702, 12.372], [7.542, 8.972, 16.427], [6.813, 4.002, 19.079], [9.867, 0.112, 19.794]]}, "structure_after_r2SCAN": {"cell_angstrom": [10.5, 10.5, 29.0], "elements": "O O O O O O O O O O Si O O Si O Si O Si Si Si O O Si O Si Si O O O O O O O O O Si Si Si Si O O O O Si Si Si Si O O O O O O Si O Si Si Si O Si Si O O O Si O O O O O O O Hf O O Hf O O O Hf Hf O Hf O Hf Hf Hf Hf O Hf O O Hf O O O Hf Hf Hf O O O O O O O O O O O O Hf Hf O Hf Hf O O O Hf O O Hf O O O O O Hf O O O O O O Hf O O Hf O O O O Hf O O Sn O O O O O O O O In In Sn O In In O Sn O O Sn", "tags": "0000001010011001100101110011100000010111111100110101001010111010101111111112112222111122112121221122222111122212112212111111212121221221221122221111111111111111111111", "positions_angstrom": [[5.554, 1.892, 6.117], [6.562, 4.452, 5.609], [10.26, 9.547, 7.554], [0.335, 1.472, 8.673], [4.855, 10.169, 7.482], [3.696, 0.195, 5.141], [10.12, 3.357, 11.287], [0.95, 10.071, 5.228], [1.268, 8.129, 12.144], [6.982, 8.707, 7.582], [5.445, 3.518, 6.411], [7.304, 7.093, 12.043], [5.167, 9.17, 12.51], [2.313, 3.588, 6.045], [0.058, 5.784, 7.82], [3.49, 7.336, 9.482], [9.516, 3.247, 14.113], [0.138, 5.9, 6.206], [1.889, 1.726, 8.277], [6.669, 5.659, 11.652], [4.656, 7.613, 8.387], [2.192, 7.027, 8.569], [4.642, 6.226, 13.888], [8.194, 3.913, 9.4], [2.177, 0.62, 5.601], [10.296, 10.442, 8.883], [7.814, 4.561, 11.917], [2.093, 1.646, 11.996], [7.838, 2.093, 11.125], [8.821, 9.131, 5.524], [3.919, 3.954, 5.953], [5.776, 3.847, 8.001], [0.394, 7.495, 5.856], [2.238, 0.575, 7.209], [6.264, 9.827, 5.341], [5.66, 10.166, 11.305], [7.304, 8.705, 5.969], [3.328, 1.875, 10.982], [1.0, 6.045, 9.064], [6.764, 3.085, 14.295], [8.885, 0.139, 9.689], [3.609, 6.092, 10.543], [6.287, 5.556, 10.063], [2.758, 4.729, 10.91], [7.601, 5.665, 6.051], [6.919, 4.729, 8.805], [8.461, 0.613, 11.194], [5.03, 0.061, 15.23], [7.612, 5.646, 7.674], [3.335, 8.662, 10.399], [9.173, 5.46, 5.605], [9.668, 0.616, 12.31], [2.057, 3.175, 7.592], [10.387, 9.056, 6.012], [0.687, 9.551, 9.936], [5.102, 0.3, 5.997], [8.635, 7.684, 12.721], [5.566, 8.991, 8.347], [1.623, 4.716, 9.73], [0.257, 8.318, 10.874], [8.554, 3.513, 10.932], [7.103, 7.134, 5.514], [1.985, 4.684, 12.324], [1.957, 2.213, 5.178], [8.191, 2.583, 14.854], [1.336, 4.87, 5.695], [5.821, 9.545, 9.832], [0.149, 6.866, 10.172], [3.751, 3.444, 10.891], [3.286, 6.98, 13.34], [2.882, 1.465, 9.492], [4.628, 0.942, 11.359], [4.821, 3.01, 18.564], [0.635, 9.41, 15.816], [9.997, 8.136, 18.402], [1.078, 7.126, 22.231], [9.314, 8.56, 11.53], [3.088, 2.194, 14.793], [8.077, 5.76, 23.707], [9.828, 4.461, 23.336], [4.58, 1.877, 22.234], [4.58, 5.758, 23.703], [9.995, 5.956, 19.405], [2.848, 2.247, 18.472], [2.871, 0.466, 19.482], [6.323, 9.13, 14.744], [6.326, 9.71, 23.333], [6.33, 4.464, 23.334], [1.042, 7.023, 20.192], [6.225, 0.208, 19.644], [6.326, 8.237, 21.941], [4.064, 5.081, 14.824], [1.077, 1.875, 22.235], [1.114, 9.798, 19.457], [1.076, 8.566, 23.756], [8.075, 0.508, 23.71], [2.765, 3.921, 15.702], [0.855, 2.947, 18.639], [9.825, 9.712, 23.334], [2.828, 2.987, 21.949], [9.828, 2.987, 21.948], [8.074, 8.567, 23.753], [4.581, 3.317, 23.76], [4.679, 1.713, 20.152], [0.675, 1.15, 14.44], [4.583, 7.055, 20.172], [1.367, 4.814, 19.093], [4.574, 0.508, 23.706], [9.828, 8.237, 21.944], [2.827, 8.238, 21.944], [9.631, 6.646, 13.43], [8.077, 7.125, 22.228], [2.812, 6.246, 19.515], [5.542, 7.35, 14.632], [4.576, 7.126, 22.229], [2.829, 4.461, 23.336], [1.04, 1.67, 20.183], [1.078, 5.756, 23.704], [5.4, 5.52, 12.635], [8.107, 2.667, 18.362], [9.823, 1.401, 18.146], [4.522, 3.298, 16.644], [6.119, 5.856, 19.566], [2.546, 10.322, 17.343], [8.078, 3.318, 23.76], [8.079, 1.526, 20.118], [9.825, 5.708, 21.748], [4.524, 9.825, 19.362], [8.078, 1.875, 22.236], [6.366, 6.857, 17.948], [1.077, 3.315, 23.763], [2.82, 0.459, 21.749], [9.522, 3.941, 19.072], [2.828, 5.71, 21.749], [9.823, 0.459, 21.75], [2.319, 0.333, 15.335], [4.577, 8.566, 23.757], [6.325, 0.46, 21.749], [8.037, 7.853, 17.84], [7.934, 9.554, 19.228], [1.074, 0.507, 23.708], [6.329, 5.709, 21.746], [6.33, 2.988, 21.946], [2.826, 9.713, 23.334], [1.26, 5.305, 15.099], [2.726, 9.738, 13.877], [0.346, 2.235, 12.751], [7.171, 10.368, 11.811], [8.401, 3.245, 16.381], [9.244, 6.048, 17.365], [2.462, 7.246, 17.839], [6.338, 1.528, 18.071], [8.104, 0.968, 14.954], [4.252, 4.819, 19.1], [8.194, 8.824, 13.818], [1.161, 6.271, 13.296], [9.974, 4.691, 15.951], [1.236, 8.756, 17.656], [1.029, 3.331, 16.672], [9.642, 10.186, 14.571], [5.26, 2.06, 15.109], [8.112, 6.686, 19.948], [3.219, 8.693, 12.357], [7.46, 8.938, 16.324], [6.669, 3.972, 18.99], [9.731, 0.092, 19.687]]}, "run_times": ["melt and quench of 2 cells with the learned potential PET-MAD, 64 runs (166 atoms): 2,500 to 6,075 s each on 4 vCPUs (AMD EPYC, Intel Xeon).", "r²SCAN relaxation, 127 runs (166 atoms): 131 to 1,155 s each on 16 vCPUs (AMD EPYC, Intel Xeon).", "HSE06 single point, 4 runs (166 atoms): 437 to 1,219 s each on 16 vCPUs (AMD EPYC, Intel Xeon)."]}